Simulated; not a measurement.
{"formula": "La7RhCl12", "space_group": "R-3", "property": "Bader charges", "method": {"name": "r²SCAN+rVV10, with Bader's analysis of the density", "program": "our DFT code", "known_error": "In our tests on over 100 crystals, our DFT code's and VASP's mean charges of an element differed by 0.01 e in the median, and by about 0.3 e at most, in perchlorates, where our DFT code's match a calculation with all the electrons."}, "notes": ["Sites are numbered by element in the order of the structure's list, and are given only where an element's atoms differ by 0.05 e or more.", "A Bader charge is not an oxidation state: in a salt it's usually smaller, and in an alloy it also counts how the atoms share the space.", "Our own script averages the atoms' charges, and gives any maximum of the density on a bond between two like atoms of a non-metal or metalloid to those atoms."], "caution": "The crystal's structure or ground state is in some doubt; see the notes after the results.", "values": {"mean_charges_e": {"La": 1.71, "Rh": -2.59, "Cl": -0.78}, "charges_of_unlike_sites_e": {"La1": 2.01, "La2": 1.66}, "mean_basin_volumes_Å3": {"La": 23.8, "Rh": 35.6, "Cl": 35.6}}, "structure": {"cell": {"a": 14.844, "c": 10.549}, "sites": [["La", "3a", 0, 0, 0], ["La", "18f", 0.0325, 0.1698, 0.3479], ["Rh", "3b", 0, 0, 0.5], ["Cl", "18f", 0.021, 0.5707, 0.161], ["Cl", "18f", 0.0357, 0.166, 0.8369]], "relaxed_in": "r²SCAN+rVV10", "starting_structure": "a calculated one from the Alexandria database"}, "ground_state": {"method": "r²SCAN+rVV10", "program": "our DFT code", "energy_above_hull_meV_per_atom": 119, "magnetic_order": "none"}, "notes_on_the_results": {"notes": ["The basins leave out 6% of the cell, where the density is under 0.001 electrons per bohr³.", "The remaining notes are on the crystal's structure and ground state.", "Started from a learned potential's guess instead, DFT relaxes the crystal into another form, with space group R-3 and 31.34 Å³ per atom, which is 6 meV per atom lower, and which the energy above the hull doesn't count.", "In r²SCAN+rVV10, a gap as narrow as this crystal's is often half the real one, or less."]}, "run_times": {"this_property": ["Our DFT code, r²SCAN+rVV10 single point with Bader charges (20 atoms, 4×4×4 k-mesh): 28 s on 16 vCPUs (Intel Xeon)."]}}